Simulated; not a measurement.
{"formula": "Ba2BiScO6", "space_group": "Fm-3m", "property": "surface energy and band edges", "of": {"face": "(1 0 0)", "terminations": ["BiScO4, with Ba2O2 at 2.10 Å beneath it as cut", "Ba2O2, with BiScO4 at 2.10 Å beneath it as cut"]}, "method": {"name": "r²SCAN on a slab, with HSE06 for the band edges that are marked so", "program": "dft", "known_error": "In our tests on ten faces, ionisation energies were on average 0.4 eV off in HSE06 and 0.8 in r²SCAN, and up to 1.1 and 1.7 too low (MgO), and seven faces' affinities 0.3 and 0.4 eV off on average, and up to 0.9 and 1.2; the surface energy is untested."}, "notes": ["The band edges are the crystal's own, and leave out the face's states in the gap, which either side may hold.", "The cut breaks 22.8 Ba–O (2.96 Å), 2.8 Bi–O (2.09 Å) and 2.8 Sc–O (2.10 Å) bonds per nm², for the two new faces together.", "The slab's two sides differ, so its energy and stress are their means, and any pair of numbers is in the order of the terminations.", "The slab is bare and stoichiometric. A learned potential (PET-OMat) chose its cut and starting positions, from which r²SCAN relaxed it, with its middle held. A reconstruction may have been missed.", "The remaining notes are on the crystal's structure and ground state.", "The gap in r²SCAN is typically 20 to 30% too narrow, by our tests."], "structure": {"cell": {"a": 8.383}, "sites": [["Ba", "8c", 0.25, 0.25, 0.25], ["Bi", "4a", 0, 0, 0], ["Sc", "4b", 0.5, 0.5, 0.5], ["O", "24e", 0.2499, 0, 0]], "relaxed_in": "r²SCAN", "starting_structure": "a calculated one from the Alexandria database", "slab": {"atoms": 50, "thickness_A": 21.0, "surface_cell": {"a": 5.93, "b": 5.93, "gamma": 90.0}}}, "values": {"mean_surface_energy_J_per_m2": 1.11, "ionisation_energy_eV": [5.84, 4.17], "electron_affinity_eV": [3.46, 1.79], "ionisation_energy_hse06_eV": [6.47, 4.93], "electron_affinity_hse06_eV": [3.01, 1.46], "filled_surface_states_above_valence_top_eV": 0.31, "empty_surface_states_below_conduction_bottom_eV": 1.24, "mean_tensile_surface_stress_averaged_over_directions_N_per_m": 1.5, "outer_atoms_move_out_from_slab_middle_A": [{"O": -0.06, "Sc": -0.08, "Bi": -0.06}, {"O": 0.0, "Ba": -0.17}]}, "ground_state": {"method": "r²SCAN", "program": "dft", "energy_above_hull_meV_per_atom": 0, "magnetic_order": "none"}, "notes_on_the_results": {"notes": ["The values leave out spin–orbit coupling, which takes the crystal's gap from 2.38 to 2.41 eV, and can move both band edges."]}, "run_times": {"this_property": ["The learned potential PET-OMat, first guess at the structure, which DFT may not use (10 atoms): 9 s on 4 vCPUs (AMD EPYC).", "The learned potential PET-OMat, screening and relaxations of candidate slabs, 3 runs (at most 128 atoms): from 38 s (1 face) to 6.0 min (8 faces) on 16 vCPUs, summing to 7.6 min.", "r²SCAN single point, 9 runs (cell with vacuum): from 9 s (50 atoms, 16 k-points) to 3.4 min (140 atoms, 8 k-points) on 16 vCPUs, summing to 12 min.", "r²SCAN single point, 9 runs: from 10 s (10 atoms, 96 k-points) to 3.8 min (10 atoms, 1,560 k-points) on 4 vCPUs (Intel Xeon), summing to 7.8 min.", "r²SCAN relaxation in a fixed cell, 6 runs (cell with vacuum): from 7 s (30 atoms, 9 k-points, 5 steps) to 2.4 min (140 atoms, 3 k-points, 8 steps) on 16 vCPUs, summing to 5.3 min.", "r²SCAN single point with band energies, 3 runs (cell with vacuum): from 19 s (50 atoms, 25 k-points, bands at 17 k-points) to 5.5 min (140 atoms, 8 k-points, bands at 13 k-points) on 16 vCPUs, summing to 6.3 min.", "r²SCAN single point with band energies (10 atoms, 4×4×4 k-mesh, bands at 1 k-point): 6 s on 4 vCPUs (Intel Xeon).", "HSE06 single point (10 atoms, 4×4×4 k-mesh): 11 s on 16 vCPUs (AMD EPYC).", "HSE06 single point, 3 runs (cell with vacuum): from 14 s (30 atoms, 9 k-points) to 6.2 min (100 atoms, 3 k-points) on 16 vCPUs, summing to 7.0 min.", "Together these used 11 vCPU-hours.", "These runs were for 4 cuts of its faces together."]}}